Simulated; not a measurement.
{"formula": "C13H8N4S4", "space_group": "C2/c", "property": "band gap", "method": {"name": "HSE06, without phonons or spin–orbit coupling, but for the values that name the coupling", "program": "dft", "known_error": ""}, "notes": ["HSE06's band edges were sought on its k-mesh, at points where the ground state's bands lie at or near their edges, and where its own levels pointed to a narrower gap. So a place that symmetry doesn't fix is usually taken from those bands, and is only rough.", "Coordinates of k are in the reciprocal axes of the conventional cell."], "structure": {"cell": {"a": 12.501, "b": 6.911, "c": 16.263, "beta": 95.56}, "sites": [["C", "4e", 0, 0.0947, 0.25], ["C", "8f", 0.0039, 0.039, 0.8256], ["C", "8f", 0.0989, 0.227, 0.2541], ["C", "8f", 0.1082, 0.4515, 0.5711], ["C", "8f", 0.2002, 0.0674, 0.3924], ["C", "8f", 0.2138, 0.4642, 0.5481], ["C", "8f", 0.2322, 0.4767, 0.9676], ["H", "8f", 0.0457, 0.174, 0.8153], ["H", "8f", 0.0771, 0.0754, 0.6596], ["H", "8f", 0.09, 0.3511, 0.2946], ["H", "8f", 0.1121, 0.2792, 0.1927], ["N", "8f", 0.0242, 0.4441, 0.5956], ["N", "8f", 0.248, 0.071, 0.0977], ["S", "8f", 0.0707, 0.0605, 0.4203], ["S", "8f", 0.2236, 0.1081, 0.2912]], "relaxed_in": "r²SCAN+rVV10", "starting_structure": "a measured one from the Crystallography Open Database"}, "values": {"band_gap_eV": 3.2, "gap_type": "indirect", "valence_top_at": "near k = (0, 0.25, 0)", "conduction_bottom_at": "Γ", "least_direct_gap_eV": 3.23, "least_direct_gap_at": "near k = (0, 0.13, 0)", "band_gap_with_spin_orbit_eV": 3.2}, "ground_state": {"method": "r²SCAN+rVV10", "program": "dft", "energy_above_hull_meV_per_atom": 343, "band_gap_eV": 2.49, "magnetic_order": "none"}, "notes_on_the_results": {"notes": ["At their nearest, the two edges' k-points lie 0.23 Å⁻¹ apart.", "Spin–orbit coupling doesn't change the gap in r²SCAN on this structure, and so is taken not to change HSE06's.", "The remaining notes are on the crystal's structure and ground state.", "Its volume ends 6% smaller than in the measured structure from which it began. The calculation leaves out thermal and zero-point expansion."]}, "run_times": {"this_property": ["HSE06 single point with band energies (58 atoms, 15 k-points, bands at 7 k-points): 53 s on 32 vCPUs (Intel Xeon).", "r²SCAN single point, 2 runs (58 atoms): 15 s (16 k-points) and 24 s (72 k-points) on 16 vCPUs (Intel Xeon).", "r²SCAN single point with band energies, 2 runs (58 atoms, 16 k-points): 13 s (bands at 16 k-points) and 44 s (bands at 53 k-points) on 16 vCPUs (Intel Xeon).", "r²SCAN+SOC single point with band energies (58 atoms, 16 k-points, with a search for the band edges over many further k-points): 44 s on 16 vCPUs (Intel Xeon).", "Together these used 66 vCPU-minutes.", "Of these, the runs added for a study of the band edges with spin–orbit coupling (methods run: r²SCAN, r²SCAN+SOC) used 37 vCPU-minutes.", "A calculation may also rest on runs that weren't added for it."]}}